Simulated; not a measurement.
{"formula": "CaBiRh2O6", "space_group": "R3", "property": "magnetocrystalline anisotropy and orbital moments", "method": {"name": "r²SCAN with spin–orbit coupling, by second variation with a local stand-in for r²SCAN's exchange–correlation kernel in the spins' response", "program": "dft", "known_error": "On 20 ferromagnetic metals in our tests, given their measured structures and orders, it had the measured easy direction for 15 and the anisotropy constant within a factor of two for 10, but another order can reverse its sign."}, "notes": ["These values belong to the calculated collinear order, which may well not be the real one, and another order would have others.", "The finest k-mesh has 2,744 points, with 75 empty bands and a smearing of 0.1 eV.", "An element's sites are numbered as they come in the structure.", "The remaining notes are on the crystal's structure and ground state.", "Without a U, r²SCAN can turn an insulating oxide or halide with moments into a metal.", "r²SCAN can give a metal moments that are too large, or that the real one lacks, and can choose the wrong order."], "caution": "The crystal's structure or ground state is in some doubt; see the notes after the results.", "structure": {"cell": {"a": 5.579, "c": 13.24}, "sites": [["Ca", "3a", 0, 0, 0], ["Bi", "3a", 0, 0, 0.4955], ["Rh", "3a", 0, 0, 0.2664], ["Rh", "3a", 0, 0, 0.7657], ["O", "9b", 0.0145, 0.4139, 0.5243], ["O", "9b", 0.0294, 0.6109, 0.0315]], "relaxed_in": "r²SCAN", "starting_structure": "a calculated one from the Alexandria database"}, "values": {"anisotropy_constant_MJ_per_m3": null}, "ground_state": {"method": "r²SCAN", "program": "dft", "energy_above_hull_meV_per_atom": 57, "magnetic_order": "ferromagnetic", "kind_of_order_is_decided_in_this_method": false}, "notes_on_the_results": {"notes": ["None of the figures below is given as a value, since it is an oxide or a halide that comes out as a metal, which is often false and then spoils the anisotropy.", "Spin–orbit coupling is added to the collinear state by second variation. In r²SCAN the spin moments within atomic spheres are Rh1 0.12, Rh2 0.10, O1 0.04 μB.", "The easy axis comes out as c. Spins at right angles to it, along a, cost 0.022 meV per magnetic atom more, so K = 0.059 MJ/m³, to within about 0.111 from the k-points and their smearing.", "Orbital moments within atomic spheres, in second variation, with the spins along c and then along a, and positive where parallel to the atom's spin: Rh1 0.018 and 0.006; Rh2 0.010 and 0.014; O1 0.002 and 0.002 μB.", "The remaining notes are on the crystal's structure and ground state.", "The magnetic order is undecided, since the lowest states are too close to rank with confidence."]}, "run_times": {"this_property": ["r²SCAN single point with force-theorem magnetic anisotropy, 2 runs (10 atoms, 7×7×7 k-mesh, spin-polarised): 65 s and 3.8 min (14×14×14 k-mesh for the non-self-consistent bands) on 16 vCPUs (Intel Xeon).", "pymatgen, Ewald sums of magnetic dipoles: 1 s on 4 vCPUs (Intel Xeon).", "Together these used 77 vCPU-minutes."]}}